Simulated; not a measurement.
{"formula": "K6InP3", "space_group": "P1", "property": "electric field gradients and quadrupole couplings", "method": {"name": "r²SCAN+rVV10", "program": "dft", "known_error": "In our tests on 74 crystals, 83 quadrupole couplings of various elements lay typically 10% from the measured ones, and within 25% four times in five, though small ones can be far off."}, "notes": ["The gradients are for atoms at rest. Vzz is the tensor's principal value of largest size. A coupling is the size of eQVzz/h, for the isotope's tabulated quadrupole moment Q (Stone, IAEA, INDC(NDS)-0833, 2021). A site's number counts its element's sites in the structure's order.", "Spin–orbit coupling is left out, which can move the gradients at and beside In. In our tests it moved some heavy elements' by next to nothing, and Bi's in Bi₂Se₃ by over half.", "The remaining notes are on the crystal's structure and ground state.", "The gap in r²SCAN+rVV10 is typically 20 to 30% too narrow, by our tests."], "caution": "Some of these results are doubtful; see the notes after them.", "values": {"sites": {"K1": {"Vzz_1e21_V_per_m2": 1.15, "asymmetry": 0.55, "isotope": "39K", "quadrupole_coupling_size_MHz": 1.68, "highest_NQR_line_MHz": 0.879}, "K2": {"Vzz_1e21_V_per_m2": 1.94, "asymmetry": 0.44, "isotope": "39K", "quadrupole_coupling_size_MHz": 2.83, "highest_NQR_line_MHz": 1.46}, "K3": {"Vzz_1e21_V_per_m2": 1.2, "asymmetry": 0.93, "isotope": "39K", "quadrupole_coupling_size_MHz": 1.75, "highest_NQR_line_MHz": 0.996}, "K4": {"Vzz_1e21_V_per_m2": -2.38, "asymmetry": 0.49, "isotope": "39K", "quadrupole_coupling_size_MHz": 3.47, "highest_NQR_line_MHz": 1.81}, "K5": {"Vzz_1e21_V_per_m2": -1.55, "asymmetry": 0.75, "isotope": "39K", "quadrupole_coupling_size_MHz": 2.26, "highest_NQR_line_MHz": 1.23}, "K6": {"Vzz_1e21_V_per_m2": 1.35, "asymmetry": 0.85, "isotope": "39K", "quadrupole_coupling_size_MHz": 1.96, "highest_NQR_line_MHz": 1.09}, "K7": {"Vzz_1e21_V_per_m2": -2.2, "asymmetry": 0.28, "isotope": "39K", "quadrupole_coupling_size_MHz": 3.21, "highest_NQR_line_MHz": 1.62}, "K8": {"Vzz_1e21_V_per_m2": -0.73, "asymmetry": 0.94, "isotope": "39K", "quadrupole_coupling_size_MHz": 1.07, "highest_NQR_line_MHz": 0.608}, "K9": {"Vzz_1e21_V_per_m2": -1.37, "asymmetry": 0.27, "isotope": "39K", "quadrupole_coupling_size_MHz": 2.0, "highest_NQR_line_MHz": 1.01}, "K10": {"Vzz_1e21_V_per_m2": -1.15, "asymmetry": 0.63, "isotope": "39K", "quadrupole_coupling_size_MHz": 1.68, "highest_NQR_line_MHz": 0.894}, "K11": {"Vzz_1e21_V_per_m2": 0.96, "asymmetry": 0.74, "isotope": "39K", "quadrupole_coupling_size_MHz": 1.4, "highest_NQR_line_MHz": 0.76}, "K12": {"Vzz_1e21_V_per_m2": -2.05, "asymmetry": 0.72, "isotope": "39K", "quadrupole_coupling_size_MHz": 2.99, "highest_NQR_line_MHz": 1.62}, "In1": {"Vzz_1e21_V_per_m2": 28.1, "asymmetry": 0.09, "Vzz_axis": "at 89° to its shortest bond (to P)", "isotope": "115In", "quadrupole_coupling_size_MHz": 524, "highest_NQR_line_MHz": 87.3}, "In2": {"Vzz_1e21_V_per_m2": 26.6, "asymmetry": 0.02, "Vzz_axis": "at 87° to its shortest bond (to P)", "isotope": "115In", "quadrupole_coupling_size_MHz": 496, "highest_NQR_line_MHz": 82.7}, "P1": {"Vzz_1e21_V_per_m2": 5.59, "asymmetry": 0.77}, "P2": {"Vzz_1e21_V_per_m2": 6.5, "asymmetry": 0.5}, "P3": {"Vzz_1e21_V_per_m2": 5.93, "asymmetry": 0.72}, "P4": {"Vzz_1e21_V_per_m2": 5.49, "asymmetry": 0.79}, "P5": {"Vzz_1e21_V_per_m2": 6.09, "asymmetry": 0.7}, "P6": {"Vzz_1e21_V_per_m2": 5.25, "asymmetry": 0.81}}}, "structure": {"cell": {"a": 8.855, "b": 8.882, "c": 9.793, "alpha": 81.72, "beta": 72.76, "gamma": 60.23}, "sites": [["K", "1a", 0, 0, 0], ["K", "1a", 0.0162, 0.3462, 0.7252], ["K", "1a", 0.1656, 0.629, 0.5238], ["K", "1a", 0.3195, 0.5845, 0.1703], ["K", "1a", 0.3886, 0.7461, 0.7213], ["K", "1a", 0.4965, 0.0651, 0.503], ["K", "1a", 0.5247, 0.1026, 0.1352], ["K", "1a", 0.6269, 0.7116, 0.988], ["K", "1a", 0.7299, 0.3777, 0.495], ["K", "1a", 0.7858, -0.0066, 0.7235], ["K", "1a", 0.879, 0.6893, 0.2656], ["K", "1a", 0.9861, 0.3252, 0.1161], ["In", "1a", 0.1824, 0.0197, 0.3655], ["In", "1a", 0.3476, 0.3661, 0.8651], ["P", "1a", 0.0503, 0.6446, 0.8893], ["P", "1a", 0.1512, 0.3202, 0.3761], ["P", "1a", 0.3571, 0.0777, 0.8608], ["P", "1a", 0.4796, 0.7494, 0.3562], ["P", "1a", 0.6299, 0.3676, 0.876], ["P", "1a", 0.9161, -0.0057, 0.3532]], "relaxed_in": "r²SCAN+rVV10", "starting_structure": "a calculated one from the Materials Project"}, "ground_state": {"method": "r²SCAN+rVV10", "program": "dft", "energy_above_hull_meV_per_atom": 0, "magnetic_order": "none"}, "notes_on_the_results": {"notes": ["By Löwdin's projections, In1's p orbital along the axis of Vzz holds 0.58 electrons, and the two across it 0.70 each on average; In2's p orbital along the axis of Vzz holds 0.61 electrons, and the two across it 0.70 each on average. These counts move charge from anions to cations, so they compare only between sites with like neighbours, and to about 0.03 electron. In our tests an imbalance of under 0.2 electron followed the gradient poorly.", "Where the asymmetry is near 1, Vzz's sign and axis say little.", "The remaining notes are on the crystal's structure and ground state.", "An estimate puts this formula's other structure higher. It rests on a stored DFT result in the DFT code's r²SCAN, shifted by a fit to the scale of the DFT code's r²SCAN+rVV10. Only the shift depends on a structure that a learned potential relaxed."]}, "run_times": {"this_property": ["r²SCAN+rVV10 single point with electric field gradients (20 atoms, 75 k-points): 44 s on 16 vCPUs (Intel Xeon).", "r²SCAN+rVV10 single point (20 atoms, 75 k-points): 40 s on 16 vCPUs (AMD EPYC).", "Together these used 22 vCPU-minutes."]}}